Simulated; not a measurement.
{"formula": "SiSe2", "space_group": "P2_1/c", "property": "point defect", "of": {"defect": "Mn on Si's site", "site": ["Si", "4e", 0.1231, 0.0644, 0.1221]}, "method": {"name": "HSE06 supercell at one k-point, with the atoms held where r²SCAN+rVV10 left them after a search in PBEsol, and corrected for its size", "program": "VASP 6.6.1, with our DFT code for the band gap and the permittivities, and pydefect 0.10.1 for the correction", "known_error": "Twelve levels of V to Ni in five semiconductors, none an oxide or halide, lay 0.2 eV too near the valence band on average and up to 0.75."}, "notes": ["Charges from +3 to −3 were calculated, in a supercell of 72 atoms whose images lie 9.6 Å apart. There, at one mean-value k-point, away from Γ, VASP relaxed 35 defect structures with PBEsol, and then, with r²SCAN+rVV10, the best at each charge that the defect held. A relaxation stops, often at its first step in the second functional, once it is predicted to gain under 4 meV more in the first or 8 meV in the second, and that gain is counted. One that runs out of steps may have up to 50 meV left. The size correction (after Kumagai and Oba) uses a static permittivity of 5.0 to 7.2 by axis. Of two sites it is on the one that is lowest at a charge of +3, by 0.02 eV in PBEsol. Its other charges were started only there, and on another site its levels may differ.", "Where Mn has a partly filled d or f shell, its levels are less sure, since its structures and spins are r²SCAN's, and a hybrid too can misplace such a shell.", "Only the nearest neighbours are listed, so longer bonds may be left out.", "The remaining notes are on the crystal's structure and ground state.", "The gap in r²SCAN+rVV10 is typically 20 to 30% too narrow, by our tests."], "caution": "Some of these results are doubtful; see the notes after them.", "values": {"host_band_gap_eV": 3.24, "stable_charges": [0, -1, -2], "transition_levels": [{"charges": "0/-1", "above_valence_band_eV": 1.02, "below_conduction_band_eV": 2.23}, {"charges": "-1/-2", "above_valence_band_eV": 2.23, "below_conduction_band_eV": 1.02}]}, "structure": {"cell": {"a": 6.302, "b": 16.984, "c": 6.173, "beta": 100.23}, "sites": [["Si", "4e", 0.1231, 0.0644, 0.1221], ["Si", "4e", 0.3649, 0.1951, 0.3578], ["Se", "4e", 0.0084, 0.0488, 0.7524], ["Se", "4e", -0.0024, 0.6809, 0.2584], ["Se", "4e", 0.4929, 0.1918, 0.7288], ["Se", "4e", 0.4856, 0.0778, 0.2434]], "relaxed_in": "r²SCAN+rVV10", "starting_structure": "a calculated one from the Materials Cloud three-dimensional crystals database, as copied in the data set Massive Atomic Diversity"}, "ground_state": {"method": "r²SCAN+rVV10", "program": "our DFT code", "energy_above_hull_meV_per_atom": 0, "magnetic_order": "none"}, "notes_on_the_results": {"notes": ["VASP then ran HSE06 on four of the defect's structures and on the perfect cell, with the atoms held. Those are the states that were stable in r²SCAN or might become so, and the hybrid hasn't tested any other charge. The valence-band top is the perfect cell's highest level, moved by r²SCAN's step from its k-point to the true top, and the gap of 3.2 eV is HSE06's by our DFT code.", "As the Fermi level rises through the gap, the defect's charge goes from 0 to −1, then −2. (0/−1) lies 1.02 eV above the valence-band top and 2.23 eV below the conduction-band bottom. (−1/−2) lies 2.23 eV above the valence-band top and 1.02 eV below the conduction-band bottom. No positive state was found to be stable in the gap (though the crossing (+1/0) lies only 0.27 eV inside the valence band).", "Counting from the valence-band top, the study from r²SCAN+rVV10's energies, in the same gap, has (+1/0) at 0.15 eV; (0/−1) at 1.32 eV; (−1/−2) at 2.44 eV.", "At a charge of 0, with three unpaired electrons and 83% of the atoms' spin on one Mn, it has 4 Se at 2.35 Å, where Si had 4 Se at 2.29 Å. At a charge of −1, with four unpaired electrons and 93% of the atoms' spin on one Mn, it has 4 Se at 2.42 Å and 1 Si at 2.93 Å, where Si had 4 Se at 2.29 Å and 1 Si at 2.93 Å. At a charge of −2, with five unpaired electrons and 97% of the atoms' spin on one Mn, it has 4 Se at 2.53 Å and 2 Si at 2.89 to 2.92 Å, where Si had 4 Se at 2.29 Å and 2 Si at 2.93 Å.", "HSE06 often makes so wide a gap too narrow, by a few tenths of an eV or, in the widest, by over 2 eV, so levels may lie further from one edge or both than is given, and one just inside the true gap may be missed."]}, "run_times": {"this_property": ["Our DFT code, r²SCAN single point, 2 runs (24 atoms): 21 s (16 k-points) and 58 s (64 k-points) on 4 vCPUs (Intel Xeon 6975P-C).", "Our DFT code, r²SCAN single point with band energies, 4 runs (24 atoms): from 17 s (30 k-points, bands at 4 k-points) to 80 s (16 k-points, bands at 30 k-points) on 4 vCPUs, summing to 3.1 min.", "Our DFT code, HSE06 single point with band energies (24 atoms, 16 k-points, bands at 2 k-points): 3.0 min on 32 vCPUs (AMD EPYC).", "Our DFT code, r²SCAN DFPT Γ-point phonons, permittivity and Born charges with their ground state (24 atoms, 30 k-points, further k-points of its own for the field's response): 8 s on one H100 GPU.", "pydefect, finite-size charge corrections, 39 runs: 2 to 4 s each on 4 vCPUs (AMD EPYC), summing to 1.7 min.", "Its runs, timed or not, include those on the perfect crystal, and the semilocal search for the defect's structures."]}}